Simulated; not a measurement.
{"formula": "AuAl2", "space_group": "Fm-3m", "property": "lattice thermal conductivity", "of": {"temperature_K": 300}, "method": {"name": "the phonons' Boltzmann equation with three-phonon, four-phonon and isotope scattering but none by electrons, and wave-like tunnelling between branches, on forces from r²SCAN", "program": "The DFT code, phono3py 4.13 and FourPhonon 1.3, with our own scripts for the force constants", "known_error": "In our test on six metals, against the lattice's part in published calculations that have the electrons' scattering, three came within 15% and three were about 2 to 4 times too high, and four carbides and nitrides that we checked for their high values were 4 to 9 times too high."}, "notes": ["The conductivity is a mean over directions, for the perfect lattice as it is at 0 K, whether or not that survives to this temperature.", "The force constants were fitted to the forces in 70 randomly displaced supercells, without the long-range forces of Born charges, which need a gap.", "In r²SCAN the crystal has no gap, or one of under 0.1 eV. Heat that electrons carry, which is most of a good metal's, is left out, and so is their scattering of phonons. In our test, InAs, InSb and black phosphorus, whose calculated gaps are under 0.1 eV, came within 13% of their measured conductivities. Cu, TiC and θ-TaN came within 15% of the lattice's part in published calculations that have that scattering, but W was 4 times as high. Al was about 2 to 3.5 times as high as published even without it.", "The strongest bonds set the cubic forces' share, which says little of a loosely held atom.", "The carriers' medians are weighted by the heat that each mode carries, and that of the free path needn't be the product of the other two. These medians follow whichever modes still carry the heat, so more scattering can raise them.", "Branches are counted from the lowest at each wavevector.", "The phonons' mesh has 4,913 wavevectors, and a listed mode's share of the heat is that of all its equivalent wavevectors together. The modes nearest Γ also stand for the longer waves that the mesh misses, so their shares, and those of the lowest frequencies, depend on the mesh. The four-phonon rates are sampled at random, so the lifetime and share of a mode that is scattered mostly that way can be far off.", "Tunnelling between branches is in the conductivity, and is left out of the shares of the heat and of the medians. Tunnelling isn't calculated again for any figure in grains, with one isotope or without four-phonon scattering.", "The grains' walls are taken to scatter every phonon.", "The heat capacity and the diffusivity too are the vibrations' alone.", "The supercells' electrons are smeared by 0.2 eV, which weakens any anomaly that comes from the Fermi surface.", "Wavevectors q are in the reciprocal axes of the conventional cell.", "The values leave out spin–orbit coupling."], "caution": "Some of these results are doubtful; see the notes after them.", "structure": {"cell": {"a": 6.01}, "sites": [["Au", "4a", 0, 0, 0], ["Al", "8c", 0.25, 0.25, 0.25]], "relaxed_in": "r²SCAN", "starting_structure": "a measured one from the Crystallography Open Database"}, "values": {"conductivity_W_per_m_K": 26, "isotopically_pure_conductivity_W_per_m_K": 26, "conductivity_in_100_nm_grains_W_per_m_K": 13, "lattice_thermal_diffusivity_mm2_per_s": 12, "isochoric_heat_capacity_MJ_per_m3_K": 2.09, "heat_carriers": {"median_free_path_nm": 75, "median_speed_km_per_s": 2.1, "median_lifetime_ps": 42, "percent_of_heat_capacity_that_carries_half_the_heat": 3.9}, "frequency_below_which_heat_is_carried_cm-1": {"50%": 72, "90%": 243}, "percent_of_heat_by_frequency_cm-1": {"0 to 50": 29, "50 to 100": 53, "100 to 150": 5, "150 to 200": 0, "200 to 250": 4, "250 to 300": 8}, "percent_of_heat_by_branch": {"1": 21, "2": 33, "3": 33, "4": 1, "5": 1, "6": 6, "7 to 9": 5}, "modes_that_carry_the_most_heat": [{"branch": 3, "at": "q = (1/17, 1/17, 1/17)", "equivalent_wavevectors": 8, "frequency_cm-1": 28, "speed_km_per_s": 4.8, "lifetime_ps": 230, "percent_of_heat": 4.7}, {"branch": 3, "at": "q = (3/17, 1/17, 1/17)", "equivalent_wavevectors": 24, "frequency_cm-1": 49, "speed_km_per_s": 4.2, "lifetime_ps": 92, "percent_of_heat": 3.2}, {"branch": 3, "at": "q = (2/17, 2/17, 0)", "equivalent_wavevectors": 12, "frequency_cm-1": 43, "speed_km_per_s": 4.4, "lifetime_ps": 98, "percent_of_heat": 2.0}, {"branch": 3, "at": "q = (4/17, 2/17, 0)", "equivalent_wavevectors": 24, "frequency_cm-1": 64, "speed_km_per_s": 3.7, "lifetime_ps": 69, "percent_of_heat": 1.7}, {"branch": 3, "at": "q = (5/17, 3/17, 1/17)", "equivalent_wavevectors": 48, "frequency_cm-1": 81, "speed_km_per_s": 3.0, "lifetime_ps": 51, "percent_of_heat": 1.6}, {"branch": 3, "at": "q = (2/17, 0, 0)", "equivalent_wavevectors": 6, "frequency_cm-1": 28, "speed_km_per_s": 4.3, "lifetime_ps": 140, "percent_of_heat": 1.6}, {"branch": 3, "at": "q = (3/17, 3/17, 1/17)", "equivalent_wavevectors": 24, "frequency_cm-1": 64, "speed_km_per_s": 3.8, "lifetime_ps": 62, "percent_of_heat": 1.6}, {"branch": 3, "at": "q = (5/17, 1/17, 1/17)", "equivalent_wavevectors": 24, "frequency_cm-1": 71, "speed_km_per_s": 3.5, "lifetime_ps": 71, "percent_of_heat": 1.5}], "heat_capacity_weighted_anharmonic_linewidth_percent_of_frequency": 0.57, "cubic_forces_at_classical_thermal_displacements_percent_of_harmonic": 20, "four_phonon_percent_of_heat_carrying_phonons_scattering": 17, "tunnelling_percent_of_conductivity": 1}, "ground_state": {"method": "r²SCAN", "program": "dft", "energy_above_hull_meV_per_atom": 0, "magnetic_order": "none"}, "notes_on_the_results": {"notes": ["Its phonons live so long that scattering by electrons, which is left out, may well dominate. So the conductivity may be several times too high, and fall too fast with temperature.", "The conductivity would be 24% higher without four-phonon scattering, and 3% lower in the relaxation-time approximation.", "Our own correction for the longest sound waves, which phono3py's mesh samples poorly, gives 6% of the conductivity.", "A separate calculation of its harmonic spectrum, by frozen waves, found no imaginary mode at its own wavevectors."]}, "run_times": {"this_property": ["Drawing of randomly displaced supercells: 1 s on 4 vCPUs (Intel Xeon).", "r²SCAN single point, 70 runs: from 6 s (18 atoms, 72 k-points) to 52 s (30 atoms, 80 k-points) on 16 vCPUs, summing to 19 min.", "r²SCAN single point, 4 runs (18 atoms, 48 k-points): 20 to 21 s each on 4 vCPUs (Intel Xeon), summing to 81 s.", "phono3py and FourPhonon, phonon Boltzmann transport with three-phonon scattering and randomly sampled four-phonon processes, after a fit of force constants to given forces (3 atoms, 4,913 three-phonon q-points): 89 s on 16 vCPUs (AMD EPYC).", "Together these used 5.5 vCPU-hours."]}}